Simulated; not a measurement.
{"film": "hydrogenated amorphous silicon carbonitride (SiCN:H) with 39% H", "guest": "Mo", "charge": "0", "method": "Plane-wave PAW DFT in our DFT code, at Γ, in fixed periodic cells with one added atom of the guest. Many starts were proposed by a learned potential, and r²SCAN found every structure here, with a cutoff of 330 eV, coarse grids and a held total spin. Energies are single points at those structures, with a free spin and the program's search for lower electronic states, in r²SCAN, r²SCAN+rVV10 and PBEsol at 570 eV, and in HSE06 and DD-PBE0 at 510 eV. (The cutoffs are smooth, and the program's warnings quote their upper ends, 10% higher.) Another method may prefer another site, spin or path than r²SCAN's. DD-PBE0 is PBE0 with 1/ε∞ of exact exchange, here 0.3. A full shell with a wide gap was tested for a magnetic state only in r²SCAN. There is no spin–orbit coupling, and no thermal or zero-point term. A cell's highest filled and lowest empty Kohn–Sham levels are given where they lie at the guest, shifted for its images, which can put them outside the gap.", "cells": "The film is modelled by 5 periodic cells, with no surface, which were chosen from 12 for a low energy and a wide gap. Each was built from chosen groups, with no dangling bond, by Wooten, Winer and Weaire's bond switching on our own rough springs, at a chosen 1.9 g/cm³, so its chemistry is assumed, and a deposited film has more defects. The learned potential PET-MAD-S 1.6 then relaxed each, with or without a brief anneal, and kept whichever of 50 or more local disturbances lowered it, and r²SCAN+rVV10 relaxed it to zero stress. This record uses 4 of them.", "check_against_measurements": "This film and charge haven't been checked. In the method's main check, which it missed, singly charged ions' barriers in SiO₂ and As₂Se₃ were about a quarter too low. Six looser comparisons were from 56% too low to 31% too high, and four disputed or doubtful measurements were missed by factors of 2 to 9.", "known_errors": "Cells' barriers scatter by a median 21% of their mean. A missed chain leaves a barrier too high, and a missed site too low. Searched twice as hard from another seed, 11 barriers under 2.8 eV moved by a mean of 7% (37% at worst). Higher ones are usually too high: 11 moved by a mean of 12% (39% at worst), mostly downwards. The RPA, at r²SCAN's structures, differed from 113 full shells' barriers by a mean of 4%, and VASP's r²SCAN from 14 barriers by 1%. In cells four times as large, 9 barriers at charge +1 moved by a mean of 1.4%, and 3 other saddles weren't found again. Real films have rarer and deeper traps, and other defects, than a few small cells do.", "film_alone": {"atoms_in_a_cell": {"Si": 36, "N": 22, "C": 28, "H": 54}, "density_g_per_cm3": 1.89, "r²SCAN_permittivity_at_Γ_as_a_median_of_three_cells": {"static": 4.92, "optical": 3.31}, "gap_at_Γ_eV": {"r²SCAN": 4.04, "r²SCAN+rVV10": 3.95, "PBEsol": 3.52, "HSE06": 4.76, "DD-PBE0": 5.89}}, "definitions": "A cell's barrier is the highest top on the lowest chain of hops found that takes the guest from its lowest site to a site at least 10 Å away, and counts from the lowest site. The search, in r²SCAN, pulled the guest from the low sites in many directions, ran elastic bands between some of them, converged the saddles that mattered, and relaxed to both sides of each. The other methods were run only at the first site and r²SCAN's one or two highest tops, so they can miss their own highest. It's that atom's own barrier, with no field and no other defect. The charge is the whole cell's, and the barrier has no correction for its images. The film's strain energy is that of its atoms as they stand, with the guest taken away, over the untouched film. Its lasting change compares the last site with the first, each emptied and relaxed. Two of the film's atoms count as bonded up to 0.33 Å over their covalent radii's sum, unless both are Si, Ge, B or P and they share two or more N, O or C neighbours. A bond is listed as broken or made only if their distance also changes by over 0.5 Å, and a metal's contacts with metals, Si or Ge aren't listed.", "this_charge's_mean_energy_over_the_stablest_at_mid-gap_eV": {"r²SCAN": 0.0, "HSE06": 0.0}, "mean_barrier_eV": {"r²SCAN+rVV10": 5.01, "PBEsol": 5.0, "HSE06": 4.97, "DD-PBE0": 4.99}, "methods_spread_percent_of_r²SCAN's": 1, "methods_agree_on_the_cells'_order": false, "rates": {"about": "log₁₀ of the rate a second of such a move, from each method's mean barrier, with an assumed prefactor of 10¹³ a second, no field, and the film and the charge unchanged. An error of 0.2 eV is 1.5 powers of ten at 400 °C.", "100 °C": {"r²SCAN": -54.3, "r²SCAN+rVV10": -54.7, "PBEsol": -54.5, "HSE06": -54.1, "DD-PBE0": -54.4, "r²SCAN's_slowest_and_fastest_cells": [-77.6, -40.7]}, "400 °C": {"r²SCAN": -24.3, "r²SCAN+rVV10": -24.5, "PBEsol": -24.4, "HSE06": -24.2, "DD-PBE0": -24.4, "r²SCAN's_slowest_and_fastest_cells": [-37.2, -16.8]}}, "by_cell": {"cell 1": {"search": "152 pulls (46 of them drawing together atoms of the film that had lost a bond) and 3 bands met 135 sites and 5 converged saddles, in 9,782 force calls, of which the last 7,936 gained little or nothing.", "barrier_eV": {"r²SCAN": 4.89, "r²SCAN+rVV10": 4.93, "PBEsol": 5.01, "HSE06": 4.96, "DD-PBE0": 5.01}, "r²SCAN": {"lowest_site": {"film's_bonds_changed": "none", "neighbours_Å": "H 1.71, H 1.80, Si 2.29, N 2.34, C 2.39, N 2.52, Si 2.64, C 2.68", "guest's_Bader_charge_e": 0.48, "cell's_moment_μB": 0, "highest_filled_level": {"over_the_film's_valence_edge_eV": 1.23, "share_on_the_guest": 0.53}, "lowest_empty_level": {"over_the_film's_valence_edge_eV": 3.71, "share_on_the_guest": 0.32}, "film's_strain_energy_eV": 4.1, "atoms_within_3.6_Å_of_the_guest_xyz": "H 0.74 0.31 1.51; H -0.18 1.75 -0.39; Si -1.20 -1.94 0.04; N 2.21 -0.09 -0.77; C -2.38 0.17 -0.13; N 0.30 -0.65 -2.41; Si -1.69 1.89 0.16; Si -0.94 0.66 2.33; Si 1.52 -1.54 -1.51; C 0.62 -2.59 -0.30; H 2.22 0.63 -1.49; H 2.13 -0.52 1.74; H 1.25 -2.95 0.52; N -1.49 2.27 1.82; Si -1.12 -1.59 -2.87; H 2.38 2.01 1.54; Si 3.53 0.25 0.32; N -1.78 -2.78 1.40"}, "highest_top": {"distance_from_the_lowest_site_Å": 4.9, "film's_bonds_changed_since_then": {"broken": {"Si–H": 1}}, "neighbours_Å": "H 1.68, H 1.72, H 1.94, H 2.11, H 2.23, Si 2.46, Si 2.48", "guest's_Bader_charge_e": 0.6, "cell's_moment_μB": 2.0, "guest's_Hirshfeld_moment_μB": 1.53, "highest_filled_level": {"over_the_film's_valence_edge_eV": 2.2, "share_on_the_guest": 0.41}, "film's_strain_energy_eV": 8.49, "atoms_within_3.6_Å_of_the_guest_xyz": "H 0.42 -0.79 -1.42; H 1.62 0.46 -0.36; H 0.24 1.14 -1.56; H -1.61 -0.70 1.15; H -0.16 0.97 2.01; C -0.66 1.82 -1.38; Si 0.35 -2.44 0.01; Si -2.16 1.18 -0.35; C -2.56 -0.45 0.55; H -0.23 2.70 -0.91; Si -2.39 -1.96 -0.50; N -0.98 -2.85 -1.11; H -0.98 2.01 -2.40; Si -1.47 1.60 2.57; H 2.47 -2.20 -1.08; C -2.40 2.37 1.11; H -0.78 -1.32 -3.22"}, "hops": [{"top_eV": 3.93, "top_is": "the highest point of a pull or a band, as no saddle converged", "neighbours_at_the_top_Å": "H 1.63, H 1.80, H 1.96, N 2.19, N 2.56", "next_site_eV": 3.33, "neighbours_there_Å": "H 1.65, H 1.69, H 1.70, N 2.21, N 2.29, H 2.34, Si 2.57", "guest_moves_Å": 2.1, "film's_largest_move_Å": 2.8}, {"top_eV": 3.98, "top_is": "the highest point of a pull or a band, as no saddle converged", "neighbours_at_the_top_Å": "H 1.65, H 1.69, H 2.02, H 2.38", "next_site_eV": 3.79, "neighbours_there_Å": "H 1.73, H 1.74, H 1.75, H 1.91, H 1.91, H 2.35", "guest_moves_Å": 2.0, "film's_largest_move_Å": 2.4}, {"top_eV": 4.89, "top_is": "the highest point of a pull or a band, as no saddle converged", "neighbours_at_the_top_Å": "H 1.68, H 1.72, H 1.94, H 2.11, H 2.23, Si 2.46, Si 2.48", "next_site_eV": 4.02, "neighbours_there_Å": "H 1.67, H 1.68, H 1.82, H 1.94, N 2.25, Si 2.42, Si 2.43, C 2.67, Si 2.76", "guest_moves_Å": 2.7, "film's_largest_move_Å": 2.2}, {"top_eV": 4.78, "top_is": "the highest point of a pull or a band, as no saddle converged", "neighbours_at_the_top_Å": "H 1.65, H 1.69, H 1.75, H 2.14, N 2.29, N 2.49", "next_site_eV": 4.35, "neighbours_there_Å": "H 1.66, H 1.67, H 1.71, N 2.35, Si 2.38, N 2.39, C 2.40, N 2.43", "guest_moves_Å": 2.3, "film's_largest_move_Å": 4.2, "lesser_sites_passed": 1}, {"top_eV": 4.34, "neighbours_at_the_top_Å": "H 1.65, H 1.66, H 1.69, N 2.17, Si 2.39, C 2.42, N 2.76", "next_site_eV": 4.36, "neighbours_there_Å": "H 1.66, H 1.69, H 1.88, N 2.13, H 2.14, N 2.37, C 2.39, N 2.50, Si 2.72", "guest_moves_Å": 2.0, "film's_largest_move_Å": 1.7, "lesser_sites_passed": 2}, {"top_eV": 4.49, "neighbours_at_the_top_Å": "H 1.67, H 1.68, H 1.83, H 2.07, N 2.15, N 2.20, C 2.73", "next_site_eV": 4.26, "neighbours_there_Å": "H 1.68, H 1.69, H 1.90, N 2.15, H 2.20, N 2.23, N 2.39", "guest_moves_Å": 1.7, "film's_largest_move_Å": 2.3}], "film's_bonds_changed_at_the_end": {"broken": {"Si–H": 1}}, "lasting_change_in_the_film_eV": 4.04}}, "cell 2": {"search": "8 paths that a learned potential proposed, 298 pulls (109 of them drawing together atoms of the film that had lost a bond) and 17 bands met 289 sites and 38 converged saddles, in 24,302 force calls, of which the last 8,518 gained little or nothing.", "barrier_eV": {"r²SCAN": 3.97, "r²SCAN+rVV10": 4.05, "PBEsol": 4.38, "HSE06": 3.89, "DD-PBE0": 3.85}, "r²SCAN": {"lowest_site": {"film's_bonds_changed": {"broken": {"N–H": 1, "C–H": 1}}, "neighbours_Å": "H 1.70, H 1.70, H 2.05, N 2.09, C 2.18, N 2.33, N 2.76", "guest's_Bader_charge_e": 1.49, "cell's_moment_μB": 2.0, "guest's_Hirshfeld_moment_μB": 1.61, "highest_filled_level": {"over_the_film's_valence_edge_eV": 1.05, "share_on_the_guest": 0.51}, "lowest_empty_level": {"over_the_film's_valence_edge_eV": 2.53, "share_on_the_guest": 0.55}, "film's_strain_energy_eV": 8.05, "atoms_within_3.6_Å_of_the_guest_xyz": "H -0.86 1.09 -0.98; H 0.72 1.03 -1.14; H 1.61 -1.25 -0.17; N 0.89 1.15 1.50; C -1.92 0.13 1.01; N 0.13 -1.43 1.83; H 1.34 0.00 -2.28; N -1.40 -1.75 -1.61; Si 1.20 -2.38 0.83; Si 0.76 -0.01 2.76; Si -1.65 -1.58 1.84; Si -2.99 0.85 -0.27; Si -1.72 1.45 2.30; H 2.72 1.92 -0.70; Si -2.06 -0.60 -2.82; Si -0.14 -3.00 -1.92; H -0.19 3.51 -0.60"}, "highest_top": {"distance_from_the_lowest_site_Å": 6.4, "film's_bonds_changed_since_then": {"broken": {"C–H": 1}, "made": {"Si–N": 1, "C–H": 2}}, "neighbours_Å": "H 1.67, H 1.86, H 2.08", "guest's_Bader_charge_e": 1.05, "cell's_moment_μB": 4.0, "guest's_Hirshfeld_moment_μB": 3.33, "highest_filled_level": {"over_the_film's_valence_edge_eV": 0.27, "share_on_the_guest": 0.62}, "lowest_empty_level": {"over_the_film's_valence_edge_eV": 2.07, "share_on_the_guest": 0.52}, "film's_strain_energy_eV": 6.04, "atoms_within_3.6_Å_of_the_guest_xyz": "H 1.51 0.69 -0.21; H 1.29 -1.06 0.83; H 0.84 1.39 1.29; C -0.16 1.88 1.43; C 1.12 -2.13 0.41; H -0.49 2.38 0.50; H 1.17 0.22 -2.30; H -2.74 0.34 0.44; N -1.93 -2.23 0.09; Si -0.43 -2.99 -0.34; Si -1.54 1.10 2.43; C -2.70 0.04 1.49; H -1.04 0.09 -2.94; H 1.14 -2.62 1.39; H 3.38 -0.17 -0.71; N -0.44 -2.82 -2.09; Si -2.58 -1.77 1.67"}, "hops": [{"top_eV": 2.57, "neighbours_at_the_top_Å": "H 1.68, H 1.69, H 1.81, C 2.37, N 2.46", "next_site_eV": 1.98, "neighbours_there_Å": "H 1.66, H 1.66, H 1.85, C 2.15, N 2.43, C 2.45", "guest_moves_Å": 2.8, "film's_largest_move_Å": 2.4, "lesser_sites_passed": 4}, {"top_eV": 3.89, "neighbours_at_the_top_Å": "H 1.70, H 1.95, H 1.98, H 2.18, Si 2.67", "next_site_eV": 2.7, "neighbours_there_Å": "H 1.66, H 1.69, C 2.06, N 2.18, H 2.25", "guest_moves_Å": 3.7, "film's_largest_move_Å": 5.8, "lesser_sites_passed": 2}, {"top_eV": 3.97, "neighbours_at_the_top_Å": "H 1.67, H 1.86, H 2.08", "next_site_eV": 3.56, "neighbours_there_Å": "H 1.64, H 1.67, H 1.87, H 2.08, C 2.12, H 2.38", "guest_moves_Å": 1.8, "film's_largest_move_Å": 2.5}, {"top_eV": 3.87, "neighbours_at_the_top_Å": "H 1.68, H 1.88, H 1.88, H 2.04, H 2.35", "next_site_eV": 2.17, "neighbours_there_Å": "H 1.70, H 1.78, H 2.03, H 2.09, N 2.20, C 2.69, Si 2.79", "guest_moves_Å": 2.1, "film's_largest_move_Å": 2.4, "lesser_sites_passed": 2}, {"top_eV": 2.85, "top_is": "the highest point of a pull or a band, as no saddle converged", "neighbours_at_the_top_Å": "H 1.73, H 2.10, N 2.11, H 2.12, C 2.58, Si 2.61, Si 2.78", "next_site_eV": 1.89, "neighbours_there_Å": "H 1.70, N 2.11, H 2.15, H 2.42, Si 2.54", "guest_moves_Å": 0.9, "film's_largest_move_Å": 2.7, "lesser_sites_passed": 2}, {"top_eV": 2.48, "top_is": "the highest point of a pull or a band, as no saddle converged", "neighbours_at_the_top_Å": "H 2.19, H 2.23, N 2.32, N 2.46, Si 2.52, Si 2.62", "next_site_eV": 1.45, "neighbours_there_Å": "N 2.17, N 2.20, C 2.29, H 2.31, H 2.38, Si 2.44", "guest_moves_Å": 3.4, "film's_largest_move_Å": 3.0, "lesser_sites_passed": 1}], "film's_bonds_changed_at_the_end": {"broken": {"Si–C": 2, "C–H": 1}, "made": {"Si–N": 1, "C–H": 3}}, "lasting_change_in_the_film_eV": -2.25}}, "cell 3": {"search": "5 paths that a learned potential proposed, 380 pulls (117 of them drawing together atoms of the film that had lost a bond) and 31 bands met 379 sites and 28 converged saddles, in 30,907 force calls, of which the last 7,838 gained little or nothing.", "barrier_eV": {"r²SCAN+rVV10": 6.74, "PBEsol": 6.33, "HSE06": 6.63}, "r²SCAN": {"lowest_site": {"film's_bonds_changed": {"broken": {"Si–H": 3, "C–H": 1}, "made": {"Si–N": 1}}, "neighbours_Å": "H 1.67, H 1.68, H 1.70, H 1.72, C 2.21, Si 2.50, N 2.67", "guest's_Bader_charge_e": 1.02, "cell's_moment_μB": 0, "highest_filled_level": {"over_the_film's_valence_edge_eV": 0.75, "share_on_the_guest": 0.32}, "lowest_empty_level": {"over_the_film's_valence_edge_eV": 3.68, "share_on_the_guest": 0.32}, "film's_strain_energy_eV": 9.76, "atoms_within_3.6_Å_of_the_guest_xyz": "H 0.14 1.62 -0.38; H 0.24 -0.39 1.61; H 1.59 0.56 0.19; H 1.26 -1.15 0.23; C -1.63 0.62 -1.35; Si -1.81 0.48 1.65; Si 0.41 1.99 1.48; H -0.46 -2.48 0.31; N 0.51 -0.81 -2.50; H -1.98 -1.94 -0.48; H 1.78 2.00 -0.92; H -2.45 -0.10 -1.43; H -2.06 1.60 -1.15; C -1.11 -2.60 -0.57; Si -0.64 0.56 -2.89; Si -0.35 -2.30 -2.25; H 2.10 0.57 2.61; H 1.66 -1.96 2.30; C -1.24 2.13 2.46"}, "highest_top": {"distance_from_the_lowest_site_Å": 4.8, "film's_bonds_changed_since_then": {"made": {"Si–H": 1, "C–H": 1}}, "neighbours_Å": "H 1.66, H 1.67, H 1.70, N 2.24, Si 2.31, N 2.33", "guest's_Bader_charge_e": 0.68, "cell's_moment_μB": 0, "highest_filled_level": {"over_the_film's_valence_edge_eV": 2.32, "share_on_the_guest": 0.56}, "film's_strain_energy_eV": 11.14, "atoms_within_3.6_Å_of_the_guest_xyz": "H 1.27 1.01 0.36; H 0.70 0.94 -1.18; H 0.64 -0.04 1.57; N -1.06 -1.46 -1.32; Si -0.51 2.00 1.04; N -2.00 0.92 0.77; H 2.28 0.04 -0.83; H -0.27 -1.72 -1.92; H -2.21 0.47 1.66; H 0.99 2.60 1.36; Si -2.09 -0.42 -2.38; N -0.56 3.22 -0.28; H -0.13 0.85 -3.17; C 3.16 -0.46 -1.27; C -1.20 1.08 -3.08; Si -1.27 2.72 -1.81; H -1.22 -2.88 1.61; H 2.56 2.48 0.17; Si -1.75 -3.02 -0.81"}, "hops": [{"top_is": "the highest point of a pull or a band, as no saddle converged", "neighbours_at_the_top_Å": "H 1.66, H 1.67, H 1.70, N 2.24, Si 2.31, N 2.33", "next_site_eV": 4.96, "neighbours_there_Å": "H 1.65, H 1.71, H 1.73, N 2.27, N 2.36, C 2.50", "guest_moves_Å": 5.3, "film's_largest_move_Å": 7.2, "lesser_sites_passed": 1}, {"top_eV": 5.6, "top_is": "the highest point of a pull or a band, as no saddle converged", "neighbours_at_the_top_Å": "H 1.65, H 1.72, H 1.74, N 2.36, C 2.40, N 2.58", "next_site_eV": 3.38, "neighbours_there_Å": "H 1.68, H 1.69, H 1.71, C 1.88, Si 2.45", "guest_moves_Å": 1.7, "film's_largest_move_Å": 2.5, "lesser_sites_passed": 2}, {"top_eV": 5.48, "top_is": "the highest point of a pull or a band, as no saddle converged", "neighbours_at_the_top_Å": "H 1.68, H 1.69, H 1.74, H 1.75, H 2.02, H 2.12, H 2.18", "next_site_eV": 3.34, "neighbours_there_Å": "H 1.67, H 1.70, H 1.73, H 1.75, H 1.96, H 1.97, Si 2.39", "guest_moves_Å": 3.4, "film's_largest_move_Å": 4.5, "lesser_sites_passed": 3}, {"top_eV": 3.99, "neighbours_at_the_top_Å": "H 1.69, H 1.69, H 1.72, H 1.72, Si 2.34, N 2.65", "next_site_eV": 3.25, "neighbours_there_Å": "H 1.67, H 1.69, H 1.69, H 1.72, H 1.91, H 2.16", "guest_moves_Å": 0.8, "film's_largest_move_Å": 2.4, "lesser_sites_passed": 1}, {"top_eV": 4.34, "neighbours_at_the_top_Å": "H 1.66, H 1.68, H 1.69, H 1.71, H 1.76", "next_site_eV": 3.07, "neighbours_there_Å": "H 1.66, H 1.68, H 1.69, H 1.71, H 1.95, H 2.34, N 2.74", "guest_moves_Å": 0.7, "film's_largest_move_Å": 2.3}, {"top_eV": 6.22, "top_is": "the highest point of a pull or a band, as no saddle converged", "neighbours_at_the_top_Å": "H 1.64, H 1.66, H 1.67, H 1.68, H 2.08, Si 2.39, C 2.60, Si 2.89", "next_site_eV": 5.17, "neighbours_there_Å": "H 1.65, H 1.67, H 1.67, H 1.79, H 2.15, N 2.36", "guest_moves_Å": 3.0, "film's_largest_move_Å": 2.8, "lesser_sites_passed": 1}], "film's_bonds_changed_at_the_end": {"broken": {"Si–H": 2}, "made": {"Si–H": 1, "C–H": 1}}, "lasting_change_in_the_film_eV": 0.02}}, "cell 4": {"search": "4 paths that a learned potential proposed, 309 pulls (114 of them drawing together atoms of the film that had lost a bond) and 9 bands met 277 sites and 27 converged saddles, in 19,443 force calls, of which the last 7,682 gained little or nothing.", "barrier_eV": {"r²SCAN": 4.36, "r²SCAN+rVV10": 4.32, "PBEsol": 4.3, "HSE06": 4.39, "DD-PBE0": 4.37}, "r²SCAN": {"lowest_site": {"film's_bonds_changed": {"broken": {"Si–C": 2}}, "neighbours_Å": "C 2.12, C 2.33, Si 2.39, Si 2.56", "guest's_Bader_charge_e": 0.61, "cell's_moment_μB": 2.0, "guest's_Hirshfeld_moment_μB": 1.86, "highest_filled_level": {"over_the_film's_valence_edge_eV": 0.64, "share_on_the_guest": 0.41}, "lowest_empty_level": {"over_the_film's_valence_edge_eV": 2.39, "share_on_the_guest": 0.55}, "film's_strain_energy_eV": 3.13, "atoms_within_3.6_Å_of_the_guest_xyz": "C 1.14 -0.67 1.66; C 0.86 1.16 -1.83; Si 2.18 0.34 -0.92; H 0.25 -1.18 2.12; Si -1.44 2.09 0.28; H 0.21 -2.59 -1.23; N 1.67 2.19 1.90; H -2.85 0.98 -1.46; Si 1.88 0.67 2.75; H 1.82 -2.87 0.33; Si 2.47 -2.01 1.35; C -3.13 1.42 -0.49; Si 0.78 3.01 -1.59; N 2.87 -1.05 -1.71; H -1.78 2.50 1.69; C 0.32 -2.73 -2.31"}, "highest_top": {"distance_from_the_lowest_site_Å": 8.4, "film's_bonds_changed_since_then": {"broken": {"Si–H": 1, "C–H": 1}, "made": {"Si–C": 2}}, "neighbours_Å": "H 1.68, H 1.72, H 2.23, N 2.29, H 2.31, H 2.43, N 2.80", "guest's_Bader_charge_e": 1.3, "cell's_moment_μB": 2.0, "guest's_Hirshfeld_moment_μB": 2.6, "lowest_empty_level": {"over_the_film's_valence_edge_eV": 2.24, "share_on_the_guest": 0.53}, "film's_strain_energy_eV": 8.36, "atoms_within_3.6_Å_of_the_guest_xyz": "H 1.21 0.94 0.69; H 0.10 -0.64 1.59; H -2.01 -0.55 0.80; N -0.59 -0.13 -2.21; H 1.35 -1.18 -1.45; H 1.58 -1.83 0.23; C 2.04 -1.32 -0.62; H 2.56 -0.41 -0.32; H 0.31 0.08 -2.64; H 0.48 1.61 2.16; C -2.75 0.16 0.38; N -1.25 2.40 -0.73; Si -1.46 1.45 -2.26; Si -2.59 2.00 0.41; Si -1.21 -1.84 -2.61; H 2.56 -0.28 2.34; N -2.52 -1.88 -1.53"}, "hops": [{"top_eV": 3.92, "top_is": "the highest point of a pull or a band, as no saddle converged", "neighbours_at_the_top_Å": "H 1.69, C 2.22, H 2.26, H 2.35", "next_site_eV": 0.84, "neighbours_there_Å": "H 1.78, C 2.17, N 2.21, Si 2.33, C 2.44, C 2.46, Si 2.52, Si 2.58", "guest_moves_Å": 1.5, "film's_largest_move_Å": 3.7, "lesser_sites_passed": 4}, {"top_eV": 3.15, "top_is": "the highest point of a pull or a band, as no saddle converged", "neighbours_at_the_top_Å": "H 1.69, Si 2.13, C 2.24, C 2.25, N 2.29, Si 2.59, Si 2.65", "next_site_eV": 1.62, "neighbours_there_Å": "H 1.73, H 1.85, C 2.11, N 2.33, Si 2.54, C 2.59", "guest_moves_Å": 0.8, "film's_largest_move_Å": 1.9}, {"top_eV": 2.91, "top_is": "the highest point of a pull or a band, as no saddle converged", "neighbours_at_the_top_Å": "H 1.69, H 1.72, H 2.07, C 2.16, Si 2.41, N 2.62", "next_site_eV": 0.3, "neighbours_there_Å": "H 1.71, H 2.05, N 2.11, C 2.21, N 2.30, Si 2.40", "guest_moves_Å": 2.8, "film's_largest_move_Å": 2.1}, {"top_eV": 2.22, "neighbours_at_the_top_Å": "H 1.79, H 1.96, C 2.23, N 2.26, Si 2.43", "next_site_eV": 1.0, "neighbours_there_Å": "H 1.73, C 2.19, N 2.32, N 2.33, Si 2.40, Si 2.56, N 2.59", "guest_moves_Å": 0.2, "film's_largest_move_Å": 3.0, "lesser_sites_passed": 1}, {"top_eV": 3.05, "neighbours_at_the_top_Å": "H 1.72, H 1.72, C 2.09, Si 2.50", "next_site_eV": 1.19, "neighbours_there_Å": "H 1.74, C 2.07, C 2.19, Si 2.50, C 2.66", "guest_moves_Å": 2.2, "film's_largest_move_Å": 4.3, "lesser_sites_passed": 4}, {"top_eV": 4.36, "neighbours_at_the_top_Å": "H 1.68, H 1.72, H 2.23, N 2.29, H 2.31, H 2.43, N 2.80", "next_site_eV": 3.5, "neighbours_there_Å": "H 1.68, H 1.72, N 2.28", "guest_moves_Å": 7.7, "film's_largest_move_Å": 6.3, "lesser_sites_passed": 4}], "film's_bonds_changed_at_the_end": {"broken": {"Si–H": 1, "C–H": 1}, "made": {"Si–C": 2}}, "lasting_change_in_the_film_eV": 1.83}}}, "doubts": ["Some of these results are doubtful; see the notes after them."], "notes_on_the_results": {"doubts": ["At the highest top in cell 1, the state in r²SCAN, r²SCAN+rVV10, PBEsol, HSE06 and DD-PBE0 has a moment of about 2 μB, but the structure was found with 0.", "The highest top in cell 1 is the highest point of a pull or a band, as no saddle converged, so it's rough.", "In cell 1 the single points put the barrier far from the search's own, so an electronic state probably differs.", "In cell 1 the guest leaves the film damaged, so a lower way probably exists, which may be a collective one.", "At the highest top in cell 2, the state in r²SCAN, r²SCAN+rVV10, PBEsol, HSE06 and DD-PBE0 has a moment of about 4 μB, but the structure was found with 2.", "At the highest top in cell 2, the program questions the state or energy in r²SCAN, r²SCAN+rVV10 and PBEsol (changed_orbitals).", "In cell 2 the single points put the barrier far from the search's own, so an electronic state probably differs.", "The highest top in cell 3 is the highest point of a pull or a band, as no saddle converged, so it's rough.", "At the highest top in cell 4, in r²SCAN, r²SCAN+rVV10, HSE06 and DD-PBE0, much of the spin lies in the film, away from the guest.", "In cell 4 the guest leaves the film damaged, so a lower way probably exists, which may be a collective one."]}, "run_times": ["further relaxations at one charge, in r²SCAN at the searches' cutoff, in our DFT code, 4 runs (141 atoms): 146 to 273 s each on one H200.", "a stretch of the search for hops, in r²SCAN at the searches' cutoff, in our DFT code, 8 runs (141 atoms): 532 to 3,632 s each on one H200.", "searches for saddles and their ends with a learned potential, and not DFT, 8 runs (141 atoms): 637 to 975 s each on one shared H100.", "single points in r²SCAN, with the search for lower states, in our DFT code, 16 runs (140 to 141 atoms): 105 to 1,477 s each on 8 vCPUs (AMD EPYC, Intel Xeon).", "single points in r²SCAN, then r²SCAN+rVV10, then PBEsol, with the search for lower states, in our DFT code, 10 runs (141 atoms): 131 to 576 s each on 8 vCPUs (AMD EPYC, Intel Xeon).", "single points in HSE06, then DD-PBE0, with the search for lower states, in our DFT code, 10 runs (141 atoms): 27 to 52 s each on one H200.", "relaxations of the film with the guest taken out, in r²SCAN at the searches' cutoff, in our DFT code, 4 runs (140 atoms): 397 to 689 s each on 4 vCPUs (AMD EPYC, Intel Xeon).", "saddles from proposed paths, in r²SCAN at the searches' cutoff, in our DFT code, 3 runs (141 atoms): 244 to 800 s each on one H200."]}